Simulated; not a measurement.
{"formula": "NaFeZr2F11", "space_group": "C2/m", "property": "infrared spectrum", "method": {"name": "r²SCAN+U (U = 2.5 eV on Fe), from the harmonic vibrations at Γ and the Born charges, with those charges from Berry phases, and with the electronic permittivity in HSE06", "program": "dft", "known_error": "In our tests of r²SCAN on 200 measured infrared and Raman lines of 41 crystals, half of the frequencies were within 1.6% and nine in ten within 7%, soft ones worst, but no intensity was compared with a measurement; none of those tests was on a magnet."}, "notes": ["In our tests HSE06's electronic permittivity was 5% below the measured one in MnO, and 7 to 25% below PBEsol+U's in four oxides.", "By symmetry, the optical modes are 10Ag + 8Bg, seen in Raman spectra alone; and 9Au + 15Bu, seen in infrared spectra alone.", "Only a few kinds of bond are examined in naming a mode's motion, so it may also stretch others.", "The magnetic order has less symmetry than the atoms, and the modes are averaged over its domains, so any splitting that it causes is left out.", "The lines are at their harmonic, transverse frequencies, and a negative one is imaginary. Stability away from Γ wasn't calculated. Intensities are areas, averaged over directions and for a mole of the formula as it's written. A relative one has the largest as 100, and is null where symmetry forbids the line. Brackets give the direction of the field that is absorbed. Only the main shares of the kinetic energy are given.", "The remaining notes are on the crystal's structure and ground state.", "In our tests on five chlorides and bromides, the gap in r²SCAN with a U was up to 1.5 eV too narrow. We have tested no fluoride, whose gap may be several eV too narrow.", "r²SCAN+U can choose the wrong magnetic order, or give one to a crystal that really has none."], "caution": "Some of these results are doubtful; see the notes after them.", "values": {"infrared_active_lines": 24, "strongest_line_cm-1": null, "as_calculated_for_the_unstable_structure": {"strongest_line_cm-1": 451, "its_intensity_km_per_mol": 1181, "total_intensity_km_per_mol": 5098, "highest_polar_longitudinal_frequency_cm-1": 677, "lines": [{"frequency_cm-1": -57, "symmetry": "Bu (⊥ b)", "relative_intensity": 4, "raman_active": false, "kinetic_energy": "Na 88%"}, {"frequency_cm-1": 18, "symmetry": "Bg", "relative_intensity": null, "raman_active": true, "kinetic_energy": "F 100%"}, {"frequency_cm-1": 49, "symmetry": "Bu (⊥ b)", "relative_intensity": 3, "raman_active": false, "kinetic_energy": "F 93%"}, {"frequency_cm-1": 74, "symmetry": "Ag", "relative_intensity": null, "raman_active": true, "kinetic_energy": "F 86%"}, {"frequency_cm-1": 79, "symmetry": "Bg", "relative_intensity": null, "raman_active": true, "kinetic_energy": "F 98%"}, {"frequency_cm-1": 84, "symmetry": "Au (∥ b)", "relative_intensity": 0, "raman_active": false, "kinetic_energy": "F 97%"}, {"frequency_cm-1": 106, "symmetry": "Bu (⊥ b)", "relative_intensity": 1, "raman_active": false, "kinetic_energy": "F 98%"}, {"frequency_cm-1": 115, "symmetry": "Au (∥ b)", "relative_intensity": 0, "raman_active": false, "kinetic_energy": "F 91%"}, {"frequency_cm-1": 123, "symmetry": "Bg", "relative_intensity": null, "raman_active": true, "kinetic_energy": "F 81%, Zr 19%"}, {"frequency_cm-1": 133, "symmetry": "Bu (⊥ b)", "relative_intensity": 17, "raman_active": false, "kinetic_energy": "F 83%"}, {"frequency_cm-1": 138, "symmetry": "Ag", "relative_intensity": null, "raman_active": true, "kinetic_energy": "F 95%"}, {"frequency_cm-1": 143, "symmetry": "Au (∥ b)", "relative_intensity": 21, "raman_active": false, "kinetic_energy": "F 78%"}, {"frequency_cm-1": 169, "symmetry": "Ag", "relative_intensity": null, "raman_active": true, "kinetic_energy": "F 83%, Zr 17%"}, {"frequency_cm-1": 177, "symmetry": "Bg", "relative_intensity": null, "raman_active": true, "kinetic_energy": "F 70%, Zr 30%"}, {"frequency_cm-1": 189, "symmetry": "Bu (⊥ b)", "relative_intensity": 8, "raman_active": false, "kinetic_energy": "Fe 42%, Zr 30%, F 27%"}, {"frequency_cm-1": 201, "symmetry": "Au (∥ b)", "relative_intensity": 0, "raman_active": false, "kinetic_energy": "F 37%, Na 33%, Fe 30%"}, {"frequency_cm-1": 206, "symmetry": "Au (∥ b)", "relative_intensity": 2, "raman_active": false, "kinetic_energy": "F 74%, Fe 19%"}, {"frequency_cm-1": 207, "symmetry": "Ag", "relative_intensity": null, "raman_active": true, "kinetic_energy": "F 56%, Zr 44%"}, {"frequency_cm-1": 208, "symmetry": "Bu (⊥ b)", "relative_intensity": 27, "raman_active": false, "kinetic_energy": "F 67%, Fe 20%"}, {"frequency_cm-1": 219, "symmetry": "Bu (⊥ b)", "relative_intensity": 3, "raman_active": false, "kinetic_energy": "F 77%, Fe 17%"}, {"frequency_cm-1": 221, "symmetry": "Bg", "relative_intensity": null, "raman_active": true, "kinetic_energy": "F 86%"}, {"frequency_cm-1": 238, "symmetry": "Bg", "relative_intensity": null, "raman_active": true, "kinetic_energy": "F 89%"}, {"frequency_cm-1": 240, "symmetry": "Bu (⊥ b)", "relative_intensity": 0, "raman_active": false, "kinetic_energy": "Na 64%, Fe 18%, F 18%"}, {"frequency_cm-1": 258, "symmetry": "Ag", "relative_intensity": null, "raman_active": true, "kinetic_energy": "F 81%, Zr 19%"}, {"frequency_cm-1": 285, "symmetry": "Bu (⊥ b)", "relative_intensity": 31, "raman_active": false, "kinetic_energy": "F 43%, Fe 37%"}, {"frequency_cm-1": 288, "symmetry": "Au (∥ b)", "relative_intensity": 4, "raman_active": false, "kinetic_energy": "Na 44%, F 23%, Zr 17%"}, {"frequency_cm-1": 298, "symmetry": "Bu (⊥ b)", "relative_intensity": 13, "raman_active": false, "kinetic_energy": "F 33%, Fe 32%, Zr 22%"}, {"frequency_cm-1": 325, "symmetry": "Ag", "relative_intensity": null, "raman_active": true, "kinetic_energy": "Zr 71%, F 29%"}, {"frequency_cm-1": 345, "symmetry": "Au (∥ b)", "relative_intensity": 4, "raman_active": false, "kinetic_energy": "F 96%"}, {"frequency_cm-1": 390, "symmetry": "Bg", "relative_intensity": null, "raman_active": true, "kinetic_energy": "F 91%", "motion": "stretches Zr–F"}, {"frequency_cm-1": 392, "symmetry": "Au (∥ b)", "relative_intensity": 1, "raman_active": false, "kinetic_energy": "F 87%"}, {"frequency_cm-1": 407, "symmetry": "Bu (⊥ b)", "relative_intensity": 37, "raman_active": false, "kinetic_energy": "F 93%", "motion": "stretches Zr–F"}, {"frequency_cm-1": 442, "symmetry": "Ag", "relative_intensity": null, "raman_active": true, "kinetic_energy": "F 94%", "motion": "stretches Zr–F and Fe–F"}, {"frequency_cm-1": 450, "symmetry": "Bg", "relative_intensity": null, "raman_active": true, "kinetic_energy": "F 86%", "motion": "stretches Zr–F"}, {"frequency_cm-1": 451, "symmetry": "Au (∥ b)", "relative_intensity": 100, "raman_active": false, "kinetic_energy": "F 74%, Zr 26%", "motion": "stretches Zr–F"}, {"frequency_cm-1": 459, "symmetry": "Bu (⊥ b)", "relative_intensity": 19, "raman_active": false, "kinetic_energy": "F 97%", "motion": "stretches Zr–F"}, {"frequency_cm-1": 489, "symmetry": "Bu (⊥ b)", "relative_intensity": 62, "raman_active": false, "kinetic_energy": "F 92%", "motion": "stretches Zr–F and Fe–F"}, {"frequency_cm-1": 514, "symmetry": "Ag", "relative_intensity": null, "raman_active": true, "kinetic_energy": "F 94%", "motion": "stretches Zr–F"}, {"frequency_cm-1": 548, "symmetry": "Bu (⊥ b)", "relative_intensity": 64, "raman_active": false, "kinetic_energy": "F 86%", "motion": "stretches Zr–F"}, {"frequency_cm-1": 581, "symmetry": "Ag", "relative_intensity": null, "raman_active": true, "kinetic_energy": "F 83%, Zr 17%", "motion": "stretches Zr–F"}, {"frequency_cm-1": 608, "symmetry": "Ag", "relative_intensity": null, "raman_active": true, "kinetic_energy": "F 97%", "motion": "stretches Zr–F"}, {"frequency_cm-1": 627, "symmetry": "Bu (⊥ b)", "relative_intensity": 9, "raman_active": false, "kinetic_energy": "F 95%", "motion": "stretches Zr–F"}]}}, "structure": {"cell": {"a": 9.152, "b": 6.764, "c": 7.823, "beta": 116.49}, "sites": [["Na", "2a", 0, 0, 0], ["Fe", "2c", 0, 0, 0.5], ["Zr", "4i", 0.4948, 0, 0.7654], ["F", "2d", 0, 0.5, 0.5], ["F", "4g", 0, 0.3294, 0], ["F", "4i", 0.2457, 0, 0.6514], ["F", "4i", 0.267, 0, 0.1068], ["F", "8j", 0.0188, 0.2078, 0.3094]], "relaxed_in": "r²SCAN+U (U = 2.5 eV on Fe)", "starting_structure": "a measured one from the Crystallography Open Database"}, "ground_state": {"method": "r²SCAN+U", "program": "dft", "energy_above_hull_meV_per_atom": 3, "magnetic_order": "antiferromagnetic", "kind_of_order_is_decided_in_this_method": false}, "notes_on_the_results": {"notes": ["No line or strength counts as a value, since the structure is unstable.", "The Born charges, as means over directions and each element's atoms, are 1.17 for Na, 2.50 for Fe, 4.62 for Zr and −1.17 for F. A line's dipole needn't follow from the mean Born charges, since their principal values run from −2.70 to −0.51 for F.", "An imaginary frequency means that in r²SCAN+U the crystal would distort along that vibration. Moving the atoms along the vibration at 57i cm⁻¹ would lower the space group to Cm.", "The remaining notes are on the crystal's structure and ground state.", "The magnetic order is undecided, since the lowest states are too close to rank with confidence.", "The gap depends on the order: in r²SCAN+U and on the same k-points, another state, with a net moment of 4.0 μB per formula unit, has a gap that is 0.05 eV narrower."]}, "run_times": {"this_property": ["r²SCAN+U finite-difference Γ-point phonons with their ground state (30 atoms, 24 k-points, spin-polarised): 19 min on 16 vCPUs (AMD EPYC).", "r²SCAN+U single point with Berry-phase polarisation, 46 runs (30 atoms, 36 k-points, spin-polarised): 20 s to 1.9 min each on 16 vCPUs, summing to 41 min.", "HSE06 single point (30 atoms, 6 k-points, spin-polarised): 7.8 min on 16 vCPUs (AMD EPYC).", "HSE06 DFPT permittivity and Born charges with their ground state (30 atoms, 6 k-points, further k-points of its own for the field's response, spin-polarised): 4.8 min on 32 vCPUs (AMD EPYC).", "Together these used 21 vCPU-hours."]}}